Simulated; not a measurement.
{"formula": "Eu2PdAuIn4", "space_group": "Amm2", "property": "electric field gradients and quadrupole couplings", "method": {"name": "r²SCAN", "program": "our DFT code", "known_error": "These runs use our DFT code's usual PAW data, as the ground state did."}, "notes": ["The gradients are for atoms at rest. Vzz is the tensor's principal value of largest size. A coupling is the size of eQVzz/h, for the isotope's tabulated quadrupole moment Q (Stone, IAEA, INDC(NDS)-0833, 2021). A site's number counts its element's sites in the structure's order.", "Spin–orbit coupling is left out, which can move the gradients at and beside Eu, Au and In. In our tests it moved some heavy elements' by next to nothing, and Bi's in Bi₂Se₃ by over half.", "We haven't compared a gradient at Eu with measurement, so the known error doesn't cover it.", "The gradients are those of the magnetic state, whose order, uneven filling of the orbitals or slight distortion can give a site a gradient or an asymmetry that the structure's symmetry forbids. Where it makes a site's atoms differ, the largest is given. An NQR line leaves out the hyperfine field of that order, which would split it.", "The remaining notes are on the crystal's structure and ground state.", "r²SCAN puts Eu's filled 4f levels too high, which narrows the gap of a compound of divalent Eu or closes it, and its volume can be 5% too small.", "r²SCAN can choose the wrong magnetic order in a metal."], "caution": "Some of these results are doubtful; see the notes after them.", "values": {"sites": {"Eu1": {"Vzz_1e21_V_per_m2": 9.29, "asymmetry": 0.51, "isotope": "151Eu", "quadrupole_coupling_size_MHz": 203, "highest_NQR_line_MHz": 58.1}, "Eu2": {"Vzz_1e21_V_per_m2": 9.41, "asymmetry": 0.61, "isotope": "151Eu", "quadrupole_coupling_size_MHz": 205, "highest_NQR_line_MHz": 58.0}, "Pd": {"Vzz_1e21_V_per_m2": 4.16, "asymmetry": 0.64, "isotope": "105Pd", "quadrupole_coupling_size_MHz": 66.4, "highest_NQR_line_MHz": 18.6}, "Au": {"Vzz_1e21_V_per_m2": -8.39, "asymmetry": 0.27, "Vzz_axis": "along b", "isotope": "197Au", "quadrupole_coupling_size_MHz": 111, "highest_NQR_line_MHz": 56.2}, "In1": {"Vzz_1e21_V_per_m2": 8.59, "asymmetry": 0.25, "isotope": "115In", "quadrupole_coupling_size_MHz": 160, "highest_NQR_line_MHz": 26.6}, "In2": {"Vzz_1e21_V_per_m2": 5.77, "asymmetry": 0.84, "isotope": "115In", "quadrupole_coupling_size_MHz": 108, "highest_NQR_line_MHz": 16.9}}}, "structure": {"cell": {"a": 7.71, "b": 4.595, "c": 10.894}, "sites": [["Eu", "2a", 0, 0, 0], ["Eu", "2b", 0.5, 0, 0.1396], ["Pd", "2a", 0, 0, 0.2817], ["Au", "2b", 0.5, 0, 0.853], ["In", "4c", 0.1938, 0, 0.7097], ["In", "4c", 0.2982, 0, 0.4263]], "relaxed_in": "r²SCAN", "starting_structure": "a calculated one from the Open Quantum Materials Database"}, "ground_state": {"method": "r²SCAN", "program": "our DFT code", "energy_above_hull_meV_per_atom": 3, "magnetic_order": "ferromagnetic"}, "notes_on_the_results": {"notes": ["By Löwdin's projections in our DFT code, Au's d orbitals hold 9.58 electrons, and dxy + dx²−y² − (dxz + dyz)/2 − dz² is −0.01, with z along the axis of Vzz. These counts move charge from anions to cations, so they compare only between sites with like neighbours, and to about 0.03 electron. A positive imbalance makes Vzz more positive, but uneven p orbitals, which aren't counted, often outweigh it.", "The gradient at Pd is what is left of large parts that cancel. In our repeats of gradients over 0.3 × 10²¹ V/m² that passed our other checks, our DFT code's and VASP's sizes differed by over a quarter at 3 of 36 sites of Pd.", "The gradient at Au is less sure than the known error says. Those of linear gold(I) were 11 to 38% too small, and those of square-planar gold(III) up to 1.9 mm/s off, most of all where the measured one is near zero.", "At Eu1, Eu2, Pd, In1 and In2, a coarser mesh of k-points may change the gradient by up to a quarter, or by 0.04 × 10²¹ V/m² where it is small.", "Where the asymmetry is near 1, Vzz's sign and axis say little.", "The remaining notes are on the crystal's structure and ground state.", "Spin–orbit coupling takes the ground state's density of states at the Fermi level from 0.62 to 0.84 per eV per atom. So large a change may come from a sharp peak, and is then unreliable."]}, "run_times": {"this_property": ["Our DFT code, r²SCAN single point with electric field gradients (8 atoms, 2,160 k-points, spin-polarised): 4.1 min on 16 vCPUs (Intel Xeon).", "Our DFT code, r²SCAN single point with electric field gradients on a coarser k-mesh as a check (8 atoms, 960 k-points, spin-polarised): 2.1 min on 16 vCPUs (Intel Xeon).", "Our DFT code, r²SCAN single point (8 atoms, 576 k-points, spin-polarised): 42 s on 16 vCPUs (AMD EPYC).", "Together these used 1.8 vCPU-hours."]}}